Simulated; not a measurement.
{"formula": "Zr3Mn2Rh", "space_group": "P4/mmm", "property": "electric field gradients and quadrupole couplings", "method": {"name": "r²SCAN", "program": "dft", "known_error": "In our tests on 74 crystals, none a known magnet or with a U, 83 quadrupole couplings lay typically 10% from the measured ones, but small ones can be far off, and in four salts with nearly degenerate d orbitals Fe's Mössbauer splittings were mostly 1.6 to 3 times too large."}, "notes": ["The gradients are for atoms at rest. Vzz is the tensor's principal value of largest size. A coupling is the size of eQVzz/h, for the isotope's tabulated quadrupole moment Q (Stone, IAEA, INDC(NDS)-0833, 2021). A site's number counts its element's sites in the structure's order.", "The gradients are those of the magnetic state, whose order, uneven filling of the orbitals or slight distortion can give a site a gradient or an asymmetry that the structure's symmetry forbids. Where it makes a site's atoms differ, the largest is given. An NQR line leaves out the hyperfine field of that order, which would split it.", "The remaining notes are on the crystal's structure and ground state.", "r²SCAN can give a metal moments that are too large, or that the real one lacks, and can choose the wrong order.", "r²SCAN's large moments on Mn made several metals' volumes over 5% too large in our tests."], "caution": "Some of these results are doubtful; see the notes after them.", "values": {"sites": {"Zr1": {"Vzz_1e21_V_per_m2": -3.54, "asymmetry": 0.0, "isotope": "91Zr", "quadrupole_coupling_size_MHz": 15.1, "highest_NQR_line_MHz": 4.52}, "Zr2": {"Vzz_1e21_V_per_m2": null}, "Mn": {"Vzz_1e21_V_per_m2": 0.94, "asymmetry": 0.0, "Vzz_axis": "along c", "isotope": "55Mn", "quadrupole_coupling_size_MHz": 7.51, "highest_NQR_line_MHz": 2.25}, "Rh": {"Vzz_1e21_V_per_m2": -5.01, "asymmetry": 0.0}}}, "structure": {"cell": {"a": 3.256, "c": 10.367}, "sites": [["Zr", "1a", 0, 0, 0], ["Zr", "2g", 0, 0, 0.3404], ["Mn", "2h", 0.5, 0.5, 0.1762], ["Rh", "1d", 0.5, 0.5, 0.5]], "relaxed_in": "r²SCAN", "starting_structure": "a guess, made by putting other elements into a known structure and scaling its cell"}, "ground_state": {"method": "r²SCAN", "program": "dft", "energy_above_hull_meV_per_atom": 88, "magnetic_order": "antiferromagnetic", "kind_of_order_is_decided_in_this_method": false}, "notes_on_the_results": {"notes": ["In 10²¹ V/m², Vzz comes out as +0.25 (asymmetry 0.00) at Zr2. That isn't given as a value, since it changes much with the k-points.", "At Mn, a coarser mesh of k-points changes the gradient by 6%.", "By Löwdin's projections, Mn's d orbitals hold 5.64 electrons, and dxy + dx²−y² − (dxz + dyz)/2 − dz² is −0.03, with z along the axis of Vzz. These counts move charge from anions to cations, so they compare only between sites with like neighbours, and to about 0.03 electron. A positive imbalance makes Vzz more positive, but uneven p orbitals, which aren't counted, often outweigh it.", "At Zr1 and Rh, a coarser mesh of k-points may change the gradient by up to a quarter, or by 0.04 × 10²¹ V/m² where it is small.", "The remaining notes are on the crystal's structure and ground state.", "The magnetic order is undecided, since the lowest states are too close to rank with confidence."]}, "run_times": {"this_property": ["r²SCAN single point with electric field gradients, 2 runs (12 atoms, spin-polarised): 21 s (484 k-points) and 28 s (900 k-points) on 16 vCPUs (AMD EPYC).", "r²SCAN single point (12 atoms, 484 k-points, spin-polarised): 25 s on 16 vCPUs (AMD EPYC).", "Together these used 20 vCPU-minutes."]}}